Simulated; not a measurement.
{"material": "amorphous Ge₅₀Se₃₁Te₁₉", "nominal_atomic_percent": {"Ge": 50.0, "Se": 31.0, "Te": 19.0}, "how_its_cells_were_made": "A learned potential (a NEP) cooled 6 melts of about 100 atoms (starting temperature 1200 K) at 0.7 K/ps, under 0.3 GPa, and another, PET-MAD, annealed them. VASP, in r²SCAN+rVV10 without spin, then relaxed each glass's atoms and volume at 0 K. The melts were cooled under a load, which was chosen to bring six trial glasses near their measured densities. So fast a quench leaves more disorder than a real glass has, and the composition may really crystallise or unmix.", "cells": 6, "density": {"method": "The volume that VASP's r²SCAN+rVV10 gave after the learned potential's quench.", "known_error": "It was about 4% under the measured density in 32 chalcogenide glasses and films.", "g_per_cm3": 5.09}, "thermal_conductivity": {"method": "Calculated by the harmonic theory of Allen and Feldman, in r²SCAN+rVV10 without spin, by our plane-wave PAW DFT code. That relaxed each cell's atoms again at its volume, to 0.003 eV/Å, and found its force constants by perturbation theory, at 300 eV and Γ. They were interpolated to 4×4×4 wavevectors, with the long-ranged forces of the Born charges. Those forces are left out in cells 1 and 6, and the levels there are smeared by 0.05 eV. A mode's diffusivity sums its couplings to the others by the heat flux, and we gave that sum's delta function a Gaussian's standard deviation of 0.37 to 0.39 meV, which is four spacings of the lower half of the modes. The modes have Bose–Einstein statistics, and the structure is frozen at every temperature. Anharmonicity, the long free paths of sound waves, any electrons' heat and a film's interfaces are left out.", "known_error": "It usually reads low, and it failed its check on changes. For about 35 chalcogenide glasses and films at room temperature, it gave a median of about 0.75 of the measured value, and 0.6 to 1.15 for eight in ten. Most bulk selenides read about 0.7, as did Ge₂Sb₂Te₅, the best-measured film, while one laboratory's films and two Te-rich glasses mostly read high. It followed the changes among bulk Ge–Ga–Se glasses, but among like tellurides it did worse than assuming none. Other temperatures are unchecked, and many such glasses soften or crystallise below 600 K.", "numerical_tests": "In tests on about ten chalcogenide cells, another k-point moved the value at 300 K by up to 4%, and the recommended 500 eV by about 1% at most. Leaving out the Born charges' forces lowered it by 2 to 6%. VASP's force constants, with our own sum, gave 7% more in one cell. Twice the atoms moved GeSe₂'s by −1 ± 3%.", "at_300_k_w_per_m_k": 0.191, "its_standard_error_over_the_cells": 0.005, "by_cell_at_300_k_w_per_m_k": {"1": 0.182, "2": 0.212, "3": 0.178, "4": 0.188, "5": 0.185, "6": 0.2}, "thermal_diffusivity_at_300_k_mm2_per_s": 0.133, "by_temperature_w_per_m_k": {"100 K": 0.172, "150 K": 0.183, "200 K": 0.187, "250 K": 0.19, "300 K": 0.191, "400 K": 0.192, "500 K": 0.193, "600 K": 0.193}, "notes_on_the_results": {"cautions": ["Cell 1: Its response to a field was very uneven, or off by over 10% by the program's estimate, so it was run again without the field."]}}, "minimum_thermal_conductivity": {"method": "Cahill and Pohl's formula, for comparison, with the speeds of sound from Voigt's averages of VASP's r²SCAN+rVV10 elastic constants. For those a learned potential proposed how the ions follow a strain.", "known_error": "It reads high. For about 35 chalcogenides, the value at 300 K was a median 1.3 times the measured one, and 1.1 to 2.1 for eight in ten. Such cells' Young's moduli average about 14% under the measured ones, so the speeds are probably a little low.", "longitudinal_and_transverse_speeds_km_per_s": [2.78, 1.54], "at_300_k_w_per_m_k": 0.35, "at_high_temperature_w_per_m_k": 0.36}, "thermodynamics": {"method": "Our harmonic sums over the same r²SCAN+rVV10 modes of our DFT code, at constant volume.", "known_error": "They weren't checked against measurements. They leave out anharmonicity, expansion, the glass transition and the configurational entropy.", "heat_capacity_j_per_g_k": {"100 K": 0.216, "150 K": 0.252, "200 K": 0.268, "250 K": 0.277, "300 K": 0.281, "400 K": 0.286, "500 K": 0.289, "600 K": 0.29}, "vibrational_entropy_at_300_k_j_per_k_and_mole_of_atoms": 42.2, "zero_point_energy_mev_per_atom": 24.1}, "vibrations": {"method": "Our sums over the same harmonic r²SCAN+rVV10 modes and Allen–Feldman diffusivities of our DFT code, with the cells pooled. A participation ratio is 1 where all atoms share a mode's energy equally.", "known_error": "They weren't checked against measurements. In four cells of various glasses, VASP's wavenumbers agreed within about 5 cm⁻¹ (root mean square). So small a cell describes the lowest band poorly, and overstates a localised mode's participation ratio.", "columns": ["per cent of the modes", "their mean diffusivity in mm²/s", "per cent of the conductivity at 300 K", "their mean participation ratio at Γ", "per cent of the infrared intensity at Γ, by the Born charges of cells 2, 3, 4 and 5"], "by_wavenumber_per_cm": {"0 to 20": [1.5, 0.622, 7.2, 0.31, 0.4], "20 to 40": [7.3, 0.338, 19.4, 0.44, 1.9], "40 to 60": [11.5, 0.246, 22.0, 0.47, 3.4], "60 to 80": [12.8, 0.192, 19.1, 0.49, 5.8], "80 to 100": [11.0, 0.141, 12.0, 0.45, 6.7], "100 to 120": [7.3, 0.101, 5.6, 0.36, 7.3], "120 to 140": [5.7, 0.065, 2.8, 0.26, 10.5], "140 to 160": [6.8, 0.057, 2.9, 0.23, 12.6], "160 to 180": [7.5, 0.055, 3.1, 0.24, 14.3], "180 to 200": [7.6, 0.046, 2.5, 0.23, 11.2], "200 to 220": [6.6, 0.037, 1.8, 0.18, 9.2], "220 to 240": [5.1, 0.023, 0.8, 0.12, 6.5], "240 to 260": [4.6, 0.015, 0.5, 0.09, 5.3], "260 to 280": [3.2, 0.011, 0.2, 0.07, 3.2], "280 to 300": [1.2, 0.004, 0.0, 0.05, 1.0], "300 to 320": [0.2, 0.004, 0.0, 0.03, 0.7]}}, "dielectric_response": {"method": "Perturbation theory in r²SCAN+rVV10 by our DFT code, on one shifted k-point, with the ions' part from the harmonic modes at Γ. One soft mode can dominate that part in a cell, so these are medians over cells 2, 3, 4 and 5.", "known_error": "These weren't checked against measurements, and defect levels in a quenched cell's gap can inflate them. In 99 chalcogenide cells the electronic constant was a median 6% above that of a method in VASP, and the static one 9%. In cells 2, 3, 4 and 5, the program warned that the k-points may be too few for this response.", "electronic_dielectric_constant": 15.0, "static_dielectric_constant": 27.4, "mean_born_charges_e": {"Ge": 2.1, "Se": -2.22, "Te": -1.89}}, "run_times": ["r²SCAN+rVV10 relaxation, perturbation theory with a field and Allen–Feldman sums in our DFT code, 5 runs (100 atoms): 880 to 1,101 s each on 16 vCPUs (AMD EPYC).", "r²SCAN+rVV10 relaxation, perturbation theory and Allen–Feldman sums in our DFT code, 2 runs (100 atoms): 838 to 900 s each on 16 vCPUs (AMD EPYC)."]}